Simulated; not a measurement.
{"series": "The ions of MoBr2X, in the gas", "what_changes": "the ligand X", "about": "These values are gathered from the members' own records, and the series may have further members that aren't given here. A pair of members is compared in the methods that have both. The methods disagree on it if two put it in opposite orders, each by more than any stated margin, and it's otherwise too close to tell if one is within that margin. Signs are counted likewise. A percentage is null where the mean size is within the margin. Agreement between methods doesn't show that they're right.", "quantities": [{"quantity": "the vertical ionisation energy, in eV", "methods_and_checks": ["Single points in PySCF, in a triple-zeta basis with diffuse functions (quadruple zeta for CCSD(T)), on ωB97X-D3(BJ) structures, with a shared spin–orbit shift and, unless the value is vertical, zero-point energy. A member may never have been made. The check that follows covers only the members that are marked as within it. On 24 measured vertical ionisation energies of transition metals' compounds (d⁰ and d¹⁰ halides and oxides, metallocenes and two carbonyls), ωB97M-V is off by a mean of 0.22 eV (2.3%), which passes the limit of 5% that was set beforehand, as do its trends."], "members": [{"member": "MoCpBr2 (X = Cp)", "ωB97M-V": 7.6, "PBE0-D3(BJ)": 7.42, "r²SCAN-D4": 7.25, "B2GP-PLYP-D3(BJ)": 7.28, "CCSD(T)": 7.44}, {"member": "MoClBr2 (X = Cl)", "ωB97M-V": 9.1, "PBE0-D3(BJ)": 8.92, "r²SCAN-D4": 8.64, "B2GP-PLYP-D3(BJ)": 8.73, "CCSD(T)": 8.85}, {"member": "MoBr3 (X = Br)", "ωB97M-V": 9.0, "PBE0-D3(BJ)": 8.78, "r²SCAN-D4": 8.51, "B2GP-PLYP-D3(BJ)": 8.56, "CCSD(T)": 8.72}], "agreement": {"margin": 0.05, "all methods": {"on_each_member's_sign": {"agree": 3, "disagree": 0}, "on_each_pair's_order": {"agree": 3, "disagree": 0}}, "PBE0-D3(BJ) against ωB97M-V": {"on_each_member's_sign": {"agree": 3, "disagree": 0}, "on_each_pair's_order": {"agree": 3, "disagree": 0}, "mean_difference": -0.193, "mean_absolute_difference_as_percent_of_the_mean_size": 2.3, "mean_absolute_difference_in_changes_between_members_as_percent_of_their_mean_size": 2.7}, "r²SCAN-D4 against ωB97M-V": {"on_each_member's_sign": {"agree": 3, "disagree": 0}, "on_each_pair's_order": {"agree": 3, "disagree": 0}, "mean_difference": -0.433, "mean_absolute_difference_as_percent_of_the_mean_size": 5.1, "mean_absolute_difference_in_changes_between_members_as_percent_of_their_mean_size": 9.3}, "B2GP-PLYP-D3(BJ) against ωB97M-V": {"on_each_member's_sign": {"agree": 3, "disagree": 0}, "on_each_pair's_order": {"agree": 3, "disagree": 0}, "mean_difference": -0.377, "mean_absolute_difference_as_percent_of_the_mean_size": 4.4, "mean_absolute_difference_in_changes_between_members_as_percent_of_their_mean_size": 8.0}, "CCSD(T) against ωB97M-V": {"on_each_member's_sign": {"agree": 3, "disagree": 0}, "on_each_pair's_order": {"agree": 3, "disagree": 0}, "mean_difference": -0.23, "mean_absolute_difference_as_percent_of_the_mean_size": 2.7, "mean_absolute_difference_in_changes_between_members_as_percent_of_their_mean_size": 8.0}}}, {"quantity": "the adiabatic ionisation energy, in eV", "methods_and_checks": ["Single points in PySCF, in a triple-zeta basis with diffuse functions (quadruple zeta for CCSD(T)), on ωB97X-D3(BJ) structures, with a shared spin–orbit shift and, unless the value is vertical, zero-point energy. A member may never have been made. Each ion has the lowest form that any start reached. Other isomers weren't searched for, and may lie lower. The check that follows covers only the members that are marked as within it. On 23 measured adiabatic ionisation energies of transition metals' compounds (small oxides, carbonyls, Cp compounds and three monofluorides), ωB97M-V is off by a mean of 0.22 eV (2.9%), which passes the limit of 5% that was set beforehand, as do its trends."], "members": [{"member": "MoCpBr2 (X = Cp)", "ωB97M-V": 7.34, "PBE0-D3(BJ)": 7.17, "r²SCAN-D4": 7.05, "B2GP-PLYP-D3(BJ)": 7.03, "CCSD(T)": 7.21}, {"member": "MoClBr2 (X = Cl)", "ωB97M-V": 8.92, "PBE0-D3(BJ)": 8.74, "r²SCAN-D4": 8.54, "B2GP-PLYP-D3(BJ)": 8.58, "CCSD(T)": 8.74}, {"member": "MoBr3 (X = Br)", "ωB97M-V": 8.84, "PBE0-D3(BJ)": 8.64, "r²SCAN-D4": 8.44, "B2GP-PLYP-D3(BJ)": 8.45, "CCSD(T)": 8.64}], "agreement": {"margin": 0.05, "all methods": {"on_each_member's_sign": {"agree": 3, "disagree": 0}, "on_each_pair's_order": {"agree": 3, "disagree": 0}}, "PBE0-D3(BJ) against ωB97M-V": {"on_each_member's_sign": {"agree": 3, "disagree": 0}, "on_each_pair's_order": {"agree": 3, "disagree": 0}, "mean_difference": -0.183, "mean_absolute_difference_as_percent_of_the_mean_size": 2.2, "mean_absolute_difference_in_changes_between_members_as_percent_of_their_mean_size": 1.9}, "r²SCAN-D4 against ωB97M-V": {"on_each_member's_sign": {"agree": 3, "disagree": 0}, "on_each_pair's_order": {"agree": 3, "disagree": 0}, "mean_difference": -0.357, "mean_absolute_difference_as_percent_of_the_mean_size": 4.3, "mean_absolute_difference_in_changes_between_members_as_percent_of_their_mean_size": 7.0}, "B2GP-PLYP-D3(BJ) against ωB97M-V": {"on_each_member's_sign": {"agree": 3, "disagree": 0}, "on_each_pair's_order": {"agree": 3, "disagree": 0}, "mean_difference": -0.347, "mean_absolute_difference_as_percent_of_the_mean_size": 4.1, "mean_absolute_difference_in_changes_between_members_as_percent_of_their_mean_size": 5.1}, "CCSD(T) against ωB97M-V": {"on_each_member's_sign": {"agree": 3, "disagree": 0}, "on_each_pair's_order": {"agree": 3, "disagree": 0}, "mean_difference": -0.17, "mean_absolute_difference_as_percent_of_the_mean_size": 2.0, "mean_absolute_difference_in_changes_between_members_as_percent_of_their_mean_size": 4.4}}}, {"quantity": "the adiabatic electron affinity, in eV", "methods_and_checks": ["Single points in PySCF, in a triple-zeta basis with diffuse functions (quadruple zeta for CCSD(T)), on ωB97X-D3(BJ) structures, with a shared spin–orbit shift and, unless the value is vertical, zero-point energy. A member may never have been made. Each ion has the lowest form that any start reached. Other isomers weren't searched for, and may lie lower. The check that follows covers only the members that are marked as within it. On 36 measured adiabatic electron affinities of transition metals' compounds (mostly oxides and carbonyls, with only two halides), ωB97M-V is off by a mean of 0.20 eV (9.8%), which passes the limit of 12% that was set beforehand, as do its trends."], "members": [{"member": "MoCpBr2 (X = Cp)", "ωB97M-V": 1.91, "PBE0-D3(BJ)": 1.74, "r²SCAN-D4": 1.72, "B2GP-PLYP-D3(BJ)": 1.87, "CCSD(T)": 1.94}, {"member": "MoClBr2 (X = Cl)", "ωB97M-V": 2.7, "PBE0-D3(BJ)": 2.55, "r²SCAN-D4": 2.45, "B2GP-PLYP-D3(BJ)": 2.52, "CCSD(T)": 2.65}, {"member": "MoBr3 (X = Br)", "ωB97M-V": 2.79, "PBE0-D3(BJ)": 2.63, "r²SCAN-D4": 2.53, "B2GP-PLYP-D3(BJ)": 2.58, "CCSD(T)": 2.74}], "agreement": {"margin": 0.05, "all methods": {"on_each_member's_sign": {"agree": 3, "disagree": 0}, "on_each_pair's_order": {"agree": 3, "disagree": 0}}, "PBE0-D3(BJ) against ωB97M-V": {"on_each_member's_sign": {"agree": 3, "disagree": 0}, "on_each_pair's_order": {"agree": 3, "disagree": 0}, "mean_difference": -0.16, "mean_absolute_difference_as_percent_of_the_mean_size": 6.5, "mean_absolute_difference_in_changes_between_members_as_percent_of_their_mean_size": 2.3}, "r²SCAN-D4 against ωB97M-V": {"on_each_member's_sign": {"agree": 3, "disagree": 0}, "on_each_pair's_order": {"agree": 3, "disagree": 0}, "mean_difference": -0.233, "mean_absolute_difference_as_percent_of_the_mean_size": 9.5, "mean_absolute_difference_in_changes_between_members_as_percent_of_their_mean_size": 8.0}, "B2GP-PLYP-D3(BJ) against ωB97M-V": {"on_each_member's_sign": {"agree": 3, "disagree": 0}, "on_each_pair's_order": {"agree": 3, "disagree": 0}, "mean_difference": -0.143, "mean_absolute_difference_as_percent_of_the_mean_size": 5.8, "mean_absolute_difference_in_changes_between_members_as_percent_of_their_mean_size": 19.3}, "CCSD(T) against ωB97M-V": {"on_each_member's_sign": {"agree": 3, "disagree": 0}, "on_each_pair's_order": {"agree": 3, "disagree": 0}, "mean_difference": -0.0233, "mean_absolute_difference_as_percent_of_the_mean_size": 1.8, "mean_absolute_difference_in_changes_between_members_as_percent_of_their_mean_size": 9.1}}}, {"quantity": "the peak of the total cross section for ionisation by electrons, in Å²", "methods_and_checks": ["The binary-encounter-Bethe (BEB) model, on PySCF's Hartree–Fock orbitals with its threshold moved to DFT's ionisation energy, or on G₀W₀'s levels from ωB97X-D3(BJ). Both have core potentials beyond Ne. On 1 measured peak cross section of a transition metal's compound, BEB on Hartree–Fock's levels is off by 0.30 Å² (2.0%), but that is too few to judge."], "members": [{"member": "MoCpBr2 (X = Cp)", "BEB on Hartree–Fock's levels": 22.6, "BEB on G₀W₀'s levels": 26.3}, {"member": "MoClBr2 (X = Cl)", "BEB on Hartree–Fock's levels": 14.6, "BEB on G₀W₀'s levels": 17.0}, {"member": "MoBr3 (X = Br)", "BEB on Hartree–Fock's levels": 15.8, "BEB on G₀W₀'s levels": 18.0}], "agreement": {"BEB on G₀W₀'s levels against BEB on Hartree–Fock's levels": {"on_each_member's_sign": {"agree": 3, "disagree": 0}, "on_each_pair's_order": {"agree": 3, "disagree": 0}, "mean_difference": 2.77, "mean_absolute_difference_as_percent_of_the_mean_size": 15.7, "mean_absolute_difference_in_changes_between_members_as_percent_of_their_mean_size": 18.7}}}, {"quantity": "the mean static electronic polarisability, in Å³", "methods_and_checks": ["ωB97M-V without its VV10 term, in PySCF, with all electrons in x2c-TZVPPall and diffuse functions. The polarisability is the electronic part alone, from the dipole in small static fields. The check that follows covers only the members that are marked as within it. On 16 measured polarisabilities (of hydrides, halides, three metallocenes and OsO4), ωB97M-V is off by a mean of 0.31 Å³ (3.6%), which passes the limit of 6% that was set beforehand, as do its trends."], "members": [{"member": "MoCpBr2 (X = Cp)", "ωB97M-V": 20.3}, {"member": "MoClBr2 (X = Cl)", "ωB97M-V": 14.9}, {"member": "MoBr3 (X = Br)", "ωB97M-V": 16.1}]}]}